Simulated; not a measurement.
{"material": "amorphous SiO₂/largely crystalline HfO₂ with an oxide layer of 75% W and 25% Pb", "family": "dipole layers between amorphous silica and largely crystalline hafnia", "design": {"dopant": "Pb", "codopant": "W", "share": 75}, "added_cations_1e14_per_cm2": {"Pb": 1.81, "W": 5.44}, "method": "Learned potentials made this structure. NEP89 quenched the two films, and PET-MAD relaxed them, and then, with every mass set to 25 u, melted the middle of the stack at 5000 K, held it at 3200 K for 4.5 ps, cooled it to 1400 K in 9 ps and then to 100 K, and relaxed it. r²SCAN at 500 eV (PAW, Γ point, dipole correction) then relaxed it for up to 12 steps, towards 0.12 eV/Å. Atoms tagged 0 stayed where the potentials put them, and those tagged 2 moved as one body. The undoped stacks' and crystalline oxides' values were calculated beforehand in the DFT code, with the same PAW files. A threshold shift is the vacuum step of a blank, which is the same stack with a layer of HfO₂, less this stack's.", "check_against_measurements": "This method missed its check: for six elements, differences between mean shifts were 0.32 V off, where 0.25 was allowed and predicting no change gives 0.44. That supports a large change's direction, and not its size. The other quantities are unchecked. No measured shift was compared for Pb. No measured shift was compared for W.", "limits": "There is no silicon channel, gate metal or fixed charge, and the layer was put at the interface by hand. The potentials have no explicit long-range electrostatics. PET-MAD's energies favour large dipoles more than r²SCAN's do, so it probably exaggerates differences between layers. The slab's free faces can set its gap. The melt's height is fixed by an assumed volume for each oxide, which the added thickness mostly repeats.", "note": "This is one small glass. Its step scatters from glass to glass by 0.6 to 1.2 V, depending on the layer, so only the mean of many is a prediction. A state's shares are as the DFT code divides it among the atoms, and another division would give other shares.", "zero_of_the_shifts": "The blank only adds HfO₂ to HfO₂, which should shift nothing, yet its vacuum step lies 0.26 ± 0.05 V from that of the stack with no layer, for an unknown cause. So the zero of these shifts is unsure by about that much, and those from the blank were mostly more negative than the measured ones.", "threshold_shift_of_all_cells_V": {"mean": -0.523, "standard_error": 0.065, "cells": 128, "mean_from_the_stack_with_no_layer": -0.258}, "r2SCAN": {"vacuum_step_hafnia_less_silica_eV": -1.179, "slab_gap_eV": 2.985, "highest_filled_state_shares": {"Si": 0.0, "O": 0.95, "Hf": 0.05, "W": 0.0, "Pb": 0.0}, "lowest_empty_state_shares": {"Si": 0.0, "O": 0.41, "Hf": 0.02, "W": 0.56, "Pb": 0.0}, "threshold_shift_V": -0.734, "largest_force_left_eV_per_angstrom": 0.103, "dopants": {"Pb": {"effective_coordination_number": 4.82, "oxygen_bond_angstrom": 2.482, "share_of_its_oxygens_on_Si": 0.3, "share_of_its_oxygens_on_Hf": 0.1}, "W": {"effective_coordination_number": 4.28, "oxygen_bond_angstrom": 1.82, "share_of_its_oxygens_on_Si": 0.16, "share_of_its_oxygens_on_Hf": 0.4}}, "Si_O_Si_bridges": 45, "oxygens_on_one_Si": 7, "O_O_bonds": 0}, "structure_from_the_learned_potentials": {"cell_angstrom": [10.5, 10.5, 31.0], "elements": "Si Si O O O O Si Si O Si Si Si O O Si O O O O O Si Si Si O Si Si O O Si Si O Si O O O O O Si Si O O O O O O O O O O O Si O Si O O O Si O O O Si O O O O O O O O Si Si O O O O O O O O Hf Hf O Hf Hf O O Hf O O Hf Hf O O O Hf O O O O O O O Hf O O Hf Hf Hf Hf O O Hf Hf O O O Hf Hf O O O O O O Hf O O Hf Hf O O O O Hf O O Hf O O O Hf O Hf O O O O O O O W W O O O W O O Pb O O O O W O W W O Pb O O O", "tags": "0101000101110111110101010110000011101111000110111011010110100001100110101222221122222221122112121212111111122221122122211121221212122111112211111111111111111111111111111111", "positions_angstrom": [[0.085, 1.847, 6.552], [1.046, 8.14, 9.555], [5.733, 1.923, 9.214], [1.248, 2.6, 10.881], [9.48, 2.924, 5.92], [9.494, 8.159, 6.492], [8.336, 3.964, 6.547], [0.768, 8.894, 12.408], [6.788, 7.422, 6.262], [2.805, 2.52, 11.231], [8.341, 10.055, 11.892], [3.251, 0.029, 12.639], [6.843, 3.628, 5.973], [3.279, 6.643, 11.974], [4.393, 7.766, 11.619], [2.291, 5.472, 14.229], [5.79, 7.261, 12.231], [9.093, 1.002, 12.313], [8.656, 5.58, 6.443], [9.73, 9.187, 12.605], [0.212, 9.227, 6.843], [0.297, 3.817, 11.387], [4.4, 2.756, 8.819], [10.078, 3.388, 12.768], [8.275, 7.118, 6.924], [8.749, 7.578, 9.996], [1.387, 8.966, 10.906], [4.267, 8.167, 5.48], [3.259, 9.254, 6.231], [3.869, 7.798, 8.599], [1.657, 8.867, 6.119], [5.261, 3.991, 6.234], [5.384, 3.317, 13.947], [8.072, 6.545, 11.042], [1.078, 7.465, 13.088], [4.216, 2.88, 5.609], [4.065, 9.177, 12.35], [6.846, 1.589, 10.364], [7.158, 6.448, 12.338], [3.656, 3.309, 10.115], [1.594, 2.156, 6.003], [10.28, 0.24, 6.356], [2.362, 7.375, 9.027], [4.634, 7.945, 10.02], [1.716, 10.057, 13.155], [8.092, 7.309, 8.544], [8.333, 1.656, 9.69], [3.232, 0.954, 11.302], [6.489, 2.759, 11.446], [3.715, 9.208, 7.801], [6.596, 3.354, 12.912], [8.528, 9.083, 10.521], [5.203, 6.975, 6.16], [6.936, 4.918, 12.707], [8.313, 3.641, 8.128], [7.477, 9.64, 13.33], [9.255, 2.154, 13.411], [0.012, 2.103, 8.153], [10.32, 7.147, 9.897], [4.516, 6.73, 7.599], [3.172, 1.799, 6.28], [5.078, 5.465, 5.534], [3.427, 1.845, 7.891], [1.096, 5.181, 11.753], [9.774, 3.853, 10.143], [3.462, 0.288, 5.723], [4.916, 3.97, 7.846], [2.95, 3.316, 12.619], [6.907, 0.228, 11.206], [9.313, 2.744, 9.022], [1.951, 6.129, 12.777], [0.502, 9.185, 8.461], [0.427, 2.411, 21.644], [4.35, 4.21, 23.707], [1.873, 2.454, 25.465], [4.682, 5.959, 25.518], [9.932, 2.452, 25.519], [1.873, 5.957, 25.465], [6.369, 8.747, 15.69], [9.237, 5.741, 20.135], [3.239, 9.456, 23.992], [7.122, 9.458, 25.463], [5.827, 7.705, 25.093], [0.575, 4.202, 25.094], [4.349, 0.707, 23.708], [1.822, 7.707, 23.506], [0.574, 7.703, 25.093], [2.704, 4.142, 19.779], [8.254, 2.23, 21.78], [0.578, 0.703, 25.094], [8.49, 9.455, 23.991], [10.447, 4.124, 19.989], [2.881, 0.687, 19.798], [9.602, 0.704, 23.707], [3.515, 2.894, 14.402], [7.072, 7.703, 23.506], [5.833, 9.323, 21.372], [1.873, 9.455, 25.465], [2.932, 2.463, 21.822], [7.124, 5.958, 25.466], [5.654, 6.737, 20.578], [2.98, 9.551, 21.884], [3.961, 2.509, 20.011], [3.211, 7.803, 20.01], [5.283, 1.091, 20.59], [1.829, 7.696, 21.443], [1.488, 4.208, 21.374], [3.238, 5.959, 23.992], [5.824, 0.706, 25.094], [4.681, 9.456, 25.518], [7.12, 2.455, 25.463], [4.248, 9.65, 20.208], [9.434, 9.589, 19.923], [9.932, 5.953, 25.516], [1.822, 4.206, 23.508], [0.931, 7.139, 16.098], [8.489, 2.453, 23.992], [8.489, 5.954, 23.991], [4.679, 2.459, 25.52], [8.342, 9.512, 21.804], [9.987, 1.796, 14.844], [0.538, 9.233, 21.139], [9.6, 4.202, 23.708], [2.364, 8.936, 17.566], [3.239, 2.458, 23.991], [7.072, 0.705, 23.507], [5.052, 2.603, 18.265], [5.824, 4.207, 25.095], [9.435, 2.383, 20.153], [7.069, 4.207, 23.509], [8.281, 6.028, 21.859], [1.822, 0.708, 23.507], [9.6, 7.705, 23.704], [7.089, 7.678, 21.418], [8.459, 7.714, 19.878], [2.995, 5.866, 21.765], [7.008, 0.626, 21.424], [3.869, 10.327, 15.978], [4.35, 7.708, 23.705], [9.932, 9.453, 25.518], [1.535, 0.694, 21.345], [0.49, 6.222, 21.118], [4.081, 5.837, 19.867], [5.251, 4.074, 20.317], [3.724, 7.346, 15.755], [1.827, 2.384, 15.562], [7.948, 4.044, 19.607], [9.92, 6.245, 18.196], [9.318, 9.175, 15.555], [7.789, 2.72, 13.81], [7.815, 8.567, 14.752], [0.125, 3.213, 16.137], [10.047, 8.97, 18.059], [8.362, 7.012, 16.181], [3.861, 4.4, 15.955], [3.943, 8.858, 16.883], [8.102, 0.638, 19.702], [10.069, 2.554, 17.647], [7.19, 4.977, 15.501], [4.997, 9.109, 18.365], [0.131, 0.778, 19.804], [7.9, 7.019, 13.687], [1.283, 4.598, 16.684], [9.937, 7.522, 16.97], [5.699, 5.466, 18.132], [2.716, 5.728, 16.219], [6.339, 3.885, 18.585], [9.433, 4.356, 15.512], [1.3, 0.081, 15.547], [3.119, 6.081, 17.928], [3.702, 0.995, 13.834], [7.264, 3.428, 17.127]]}, "structure_after_r2SCAN": {"cell_angstrom": [10.5, 10.5, 31.0], "elements": "Si Si O O O O Si Si O Si Si Si O O Si O O O O O Si Si Si O Si Si O O Si Si O Si O O O O O Si Si O O O O O O O O O O O Si O Si O O O Si O O O Si O O O O O O O O Si Si O O O O O O O O Hf Hf O Hf Hf O O Hf O O Hf Hf O O O Hf O O O O O O O Hf O O Hf Hf Hf Hf O O Hf Hf O O O Hf Hf O O O O O O Hf O O Hf Hf O O O O Hf O O Hf O O O Hf O Hf O O O O O O O W W O O O W O O Pb O O O O W O W W O Pb O O O", "tags": "0101000101110111110101010110000011101111000110111011010110100001100110101222221122222221122112121212111111122221122122211121221212122111112211111111111111111111111111111111", "positions_angstrom": [[0.085, 1.847, 6.552], [1.025, 8.104, 9.544], [5.733, 1.923, 9.214], [1.269, 2.454, 10.887], [9.48, 2.924, 5.92], [9.494, 8.159, 6.492], [8.336, 3.964, 6.547], [0.813, 8.706, 12.499], [6.788, 7.422, 6.262], [2.825, 2.35, 11.231], [8.343, 9.968, 11.882], [3.313, -0.148, 12.659], [6.843, 3.628, 5.973], [3.372, 6.461, 11.961], [4.467, 7.601, 11.61], [2.492, 5.26, 14.258], [5.874, 7.065, 12.191], [9.271, 0.811, 12.196], [8.656, 5.58, 6.443], [9.761, 8.954, 12.788], [0.212, 9.227, 6.843], [0.353, 3.694, 11.402], [4.4, 2.756, 8.819], [10.125, 3.23, 12.769], [8.275, 7.118, 6.924], [8.767, 7.439, 9.998], [1.301, 8.846, 10.958], [4.267, 8.167, 5.48], [3.259, 9.254, 6.231], [3.869, 7.798, 8.599], [1.657, 8.867, 6.119], [5.261, 3.991, 6.234], [5.482, 3.179, 13.966], [8.114, 6.343, 10.992], [1.218, 7.287, 13.156], [4.216, 2.88, 5.609], [4.116, 8.993, 12.364], [6.859, 1.554, 10.335], [7.255, 6.278, 12.333], [3.648, 3.213, 10.144], [1.594, 2.156, 6.003], [10.28, 0.24, 6.356], [2.362, 7.375, 9.027], [4.656, 7.875, 10.017], [1.786, 9.877, 13.2], [8.092, 7.309, 8.544], [8.341, 1.641, 9.668], [3.245, 0.78, 11.319], [6.518, 2.714, 11.429], [3.715, 9.208, 7.801], [6.689, 3.197, 12.929], [8.571, 8.915, 10.622], [5.203, 6.975, 6.16], [7.108, 4.762, 12.822], [8.313, 3.641, 8.128], [7.55, 9.618, 13.339], [9.351, 1.936, 13.345], [0.012, 2.103, 8.153], [10.335, 7.045, 9.819], [4.516, 6.73, 7.599], [3.172, 1.799, 6.28], [5.078, 5.465, 5.534], [3.427, 1.845, 7.891], [1.177, 5.028, 11.815], [9.824, 3.805, 10.163], [3.462, 0.288, 5.723], [4.916, 3.97, 7.846], [3.003, 3.11, 12.63], [6.955, 0.175, 11.162], [9.313, 2.744, 9.022], [2.084, 5.942, 12.831], [0.502, 9.185, 8.461], [0.653, 1.886, 21.788], [4.568, 3.654, 23.84], [2.092, 1.899, 25.598], [4.901, 5.404, 25.651], [10.15, 1.897, 25.652], [2.092, 5.401, 25.598], [6.961, 8.64, 15.696], [9.49, 5.239, 20.221], [3.458, 8.901, 24.124], [7.34, 8.902, 25.596], [6.046, 7.15, 25.226], [0.794, 3.646, 25.227], [4.568, 0.152, 23.841], [2.04, 7.152, 23.639], [0.793, 7.147, 25.226], [2.925, 3.607, 19.896], [8.46, 1.698, 21.939], [0.796, 0.147, 25.227], [8.709, 8.9, 24.124], [10.654, 3.588, 20.121], [3.101, 0.17, 19.926], [9.82, 0.148, 23.84], [3.614, 2.687, 14.387], [7.291, 7.147, 23.639], [6.094, 8.774, 21.425], [2.092, 8.899, 25.598], [3.158, 1.935, 21.947], [7.342, 5.402, 25.599], [5.858, 6.183, 20.756], [3.207, 9.01, 22.012], [4.21, 1.986, 20.154], [3.454, 7.282, 20.127], [5.465, 0.572, 20.845], [2.072, 7.164, 21.57], [1.72, 3.679, 21.494], [3.457, 5.403, 24.125], [6.043, 0.15, 25.227], [4.9, 8.9, 25.651], [7.338, 1.899, 25.596], [4.471, 9.138, 20.346], [9.642, 9.07, 20.064], [10.151, 5.398, 25.649], [2.041, 3.65, 23.641], [1.222, 6.804, 16.214], [8.707, 1.897, 24.126], [8.708, 5.398, 24.124], [4.898, 1.904, 25.653], [8.573, 8.966, 21.946], [10.075, 1.514, 14.754], [0.771, 8.691, 21.236], [9.818, 3.646, 23.841], [2.481, 8.648, 17.71], [3.458, 1.902, 24.124], [7.29, 0.149, 23.64], [5.392, 1.986, 18.432], [6.043, 3.651, 25.228], [9.635, 1.859, 20.336], [7.288, 3.652, 23.642], [8.541, 5.469, 21.957], [2.041, 0.152, 23.64], [9.819, 7.149, 23.837], [7.319, 7.11, 21.549], [8.668, 7.19, 20.007], [3.205, 5.33, 21.9], [7.225, 0.078, 21.572], [4.049, 9.908, 15.989], [4.569, 7.152, 23.838], [10.15, 8.898, 25.651], [1.761, 0.167, 21.468], [0.733, 5.709, 21.179], [4.306, 5.31, 19.958], [5.468, 3.553, 20.421], [3.978, 6.976, 15.956], [1.908, 2.126, 15.477], [8.158, 3.508, 19.649], [10.076, 5.823, 18.24], [9.797, 8.858, 15.519], [7.856, 2.42, 13.731], [8.265, 8.472, 14.602], [0.209, 2.886, 16.076], [10.132, 8.555, 18.143], [8.689, 6.712, 16.093], [3.953, 4.043, 16.025], [4.053, 8.516, 17.019], [8.309, 0.119, 19.857], [10.235, 2.127, 17.56], [7.286, 4.824, 15.563], [5.177, 8.746, 18.451], [0.334, 0.268, 19.957], [8.049, 6.898, 13.62], [1.366, 4.267, 16.66], [10.163, 7.126, 17.033], [5.784, 4.97, 18.3], [2.827, 5.393, 16.326], [6.548, 3.389, 18.652], [9.489, 4.045, 15.523], [1.467, -0.222, 15.607], [3.21, 5.628, 18.046], [3.827, 0.786, 13.853], [7.358, 3.155, 17.093]]}, "run_times": ["melt and quench of 2 cells with the learned potential PET-MAD, 64 runs (172 atoms): 2,232 to 5,396 s each on 4 vCPUs (AMD EPYC, Intel Xeon).", "r²SCAN relaxation, 128 runs (172 atoms): 120 to 1,000 s each on 16 vCPUs (AMD EPYC, Intel Xeon).", "HSE06 single point, 4 runs (172 atoms): 479 to 562 s each on 16 vCPUs (AMD EPYC)."]}